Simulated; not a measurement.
{"title": "Ga (adatom) + Ge (top layer) → Ga (top layer) + Ge (adatom), on Si(001)-2×1, with its top layer of Ge, with its path", "sort": "an adatom's exchange into the top layer", "process": "epitaxy on Si from the vapour, or its doping, pretreatment or contamination", "equation": "Ga (adatom) + Ge (top layer) → Ga (top layer) + Ge (adatom)", "surface": "Si(001)-2×1, with its top layer of Ge: rows of dimers, eight to a cell. It is clean. Before the step it holds one adatom, in the lowest place that was found outside the top layer. The displaced atom ends wherever the lowest path that was found leaves it, which needn't be its own lowest place.", "series": [{"series": "an adatom's exchange into the top layer, as the dopant changes (crystal: Si; face: (001)-2×1; cover: none; top layers: with its top layer of Ge)", "what_changes": "the dopant", "here": "Ga"}, {"series": "an adatom's exchange into the top layer, as the top layers change (dopant: Ga; crystal: Si; face: (001)-2×1; cover: none)", "what_changes": "the top layers", "here": "with its top layer of Ge"}], "method": {"slab": "The slab has 7 atomic layers, and was built at the bulk's r²SCAN+rVV10 lattice constants. Its lowest two layers are held, as is the underside's ending of H. The top's reconstruction and cover were chosen, and weren't tested against others. For this record DFT relaxed all but the 64 held atoms of the slab's 145 (GaGe₁₆Si₉₆H₃₂), in a periodic cell of 15.37 by 15.37 Å at 90° (2.36 nm²) that is 22.5 Å high.", "dft": "Plane-wave PAW DFT in our DFT code, with a cutoff of 510 eV (around which the plane waves fade out), the single k-point (0.25, 0.25), Gaussian smearing of 0.02 eV and a dipole correction. Structures were converged on r²SCAN+rVV10's own forces, to 0.03 eV/Å unless a doubt says otherwise, by our optimiser, in which a learned potential only chooses the next point. Each energy is then a single point with a search for lower electronic states, magnetic ones included. The values in HSE06-D3(BJ), rev-vdW-DF2 and RPBE are such single points on r²SCAN+rVV10's structures, and not those methods' own minima or saddles. RPBE has no dispersion term, so can put a state that dispersion binds, as it does a large adsorbed molecule, far too high.", "search": "Paths were searched with the potential PET-MAD (PET-MAD-S 1.6, learned from r²SCAN without spin), with D3(BJ) added. It relaxed 28 chains of images to 7 given ends, and found 28 paths, repeats included. 6 of the lowest paths were then tried in DFT. The record gives one that runs downhill from the gas if there is one, and otherwise the lowest, preferring those without side reactions. Each saddle has a negative curvature in DFT, and was followed down on both sides. A lower path, or another reaction altogether, may exist.", "zero_point_terms": "They are harmonic, from the vibrations of 6 atoms at and around the reacting bonds, with all the others held. Each is for r²SCAN+rVV10's own states, and needn't suit a method whose value is between others. ", "warnings": "The optimiser's points go through the program's interface for dynamics, which can warn of a trajectory's energy whenever the search jumps to an unrelated structure. A real change of electronic state at a given structure shows against its single point, and is then listed as a doubt."}, "known_errors": ["This sort of step hasn't been checked against measurements. Where 17 of our saddles' energies from the gas were set against experiments, mostly for small molecules on silicon and metals, r²SCAN+rVV10 was off by 0.38 eV on average (70% of their mean size), and too low in 16. On the same structures the error was 0.30 eV (55%) in rev-vdW-DF2, 0.28 eV (51%) in RPBE.", "In 94 random steps of this kind, a second search with two to four times the tries found a path more than 0.1 eV lower, or one with no barrier, in 6, where barriers averaged 1.0 eV. Six slower ones hadn't ended, and neither search can find a mechanism that wasn't among its routes.", "On our structures, mostly of non-metals, VASP's single points repeated 133 of r²SCAN+rVV10's barriers to 0.008 eV on average (1% of their mean size), and 159 reaction energies to 0.012 eV (1%). A finer k-mesh moved such values by under 0.01 eV on average (under 1%), and by 0.17 eV at most.", "Energies are electronic ones, extrapolated to no smearing, with no zero-point, thermal or entropy terms and no spin–orbit coupling. They hold for this slab and coverage, and the slab's size wasn't varied for this case."], "reacting_bonds": {"site_and_mechanism": "the Ga adatom takes a top Ge atom's place, and pushes it out onto the surface"}, "outcome": "Three saddles were found on the path.", "values": [{"quantity": "barrier", "definition": "The energy of saddle 2 less that of the surface before the step. It's the path's largest rise from a minimum to a later saddle.", "eV": {"r²SCAN+rVV10": 0.81, "HSE06-D3(BJ)": 0.99, "rev-vdW-DF2": 0.77, "RPBE": 0.77}, "agreement": "The slab's 3 methods with dispersion span 0.22 eV, or 27% of r²SCAN+rVV10's value.", "zero_point_term_to_add_eV": {"r²SCAN+rVV10": -0.01}}, {"quantity": "reverse barrier", "definition": "The energy of saddle 2 less that of the path's end. It's the largest such rise on the way back from the path's end.", "eV": {"r²SCAN+rVV10": 0.54, "HSE06-D3(BJ)": 0.6, "rev-vdW-DF2": 0.38, "RPBE": 0.43}, "agreement": "The slab's 3 methods with dispersion span 0.22 eV, or 41% of r²SCAN+rVV10's value.", "zero_point_term_to_add_eV": {"r²SCAN+rVV10": -0.01}}, {"quantity": "reaction energy", "definition": "The energy of the path's end less that of the surface before the step. It's negative where the step releases energy. The product is the minimum in which this path ends, and may not be the lowest.", "eV": {"r²SCAN+rVV10": 0.27, "HSE06-D3(BJ)": 0.39, "rev-vdW-DF2": 0.39, "RPBE": 0.34}, "agreement": "The slab's 3 methods with dispersion agree on the sign, and span 0.12 eV, or 44% of r²SCAN+rVV10's value. RPBE, without dispersion, has the same sign as r²SCAN+rVV10.", "zero_point_term_to_add_eV": {"r²SCAN+rVV10": 0.0}}, {"quantity": "reaction energy to the lowest product found", "definition": "The same equation's energy, to the lowest product found, which DFT relaxed from a like state that this or another case had reached on the same face. This case's series take this value. In it Ge11 is bonded to Ge12, Ge8 and Si24; Ga145 is bonded to Si23, Si27 and Ge12.", "eV": {"r²SCAN+rVV10": 0.01, "HSE06-D3(BJ)": 0.15, "rev-vdW-DF2": 0.14, "RPBE": 0.11}, "agreement": "The slab's 3 methods with dispersion agree on the sign, and span 0.14 eV."}], "rate_constants": {"about": "log₁₀ of rates in s⁻¹ over one saddle at one site, by harmonic transition-state theory. Each takes its method's energies, and r²SCAN+rVV10's quantum vibrations of the atoms that the zero-point terms cover, with those under 50 cm⁻¹ raised to that. The spread is that of the methods with dispersion. It isn't the whole error, since tunnelling, other paths, anharmonic motion and the other atoms' entropy are left out. None is given where a barrier is too low for the theory, or from a molecule that the method binds by under 3kT. They haven't been checked against measurements, and aren't rates of growth or etching.", "tables": [{"of": "From the surface before the step over saddle 2.", "rates": [{"celsius": 400, "log10_per_second": {"r²SCAN+rVV10": 6.5, "HSE06-D3(BJ)": 5.2, "rev-vdW-DF2": 6.8, "RPBE": 6.8}, "spread_in_decades": 1.6}, {"celsius": 600, "log10_per_second": {"r²SCAN+rVV10": 7.9, "HSE06-D3(BJ)": 6.9, "rev-vdW-DF2": 8.1, "RPBE": 8.1}, "spread_in_decades": 1.2}, {"celsius": 800, "log10_per_second": {"r²SCAN+rVV10": 8.8, "HSE06-D3(BJ)": 7.9, "rev-vdW-DF2": 9.0, "RPBE": 9.0}, "spread_in_decades": 1.1}, {"celsius": 1000, "log10_per_second": {"r²SCAN+rVV10": 9.4, "HSE06-D3(BJ)": 8.7, "rev-vdW-DF2": 9.5, "RPBE": 9.5}, "spread_in_decades": 0.8}]}, {"of": "Backwards from the path's end over saddle 2. ", "rates": [{"celsius": 400, "log10_per_second": {"r²SCAN+rVV10": 8.6, "HSE06-D3(BJ)": 8.2, "rev-vdW-DF2": 9.9, "RPBE": 9.4}, "spread_in_decades": 1.7}, {"celsius": 600, "log10_per_second": {"r²SCAN+rVV10": 9.6, "HSE06-D3(BJ)": 9.2, "rev-vdW-DF2": 10.5, "RPBE": 10.2}, "spread_in_decades": 1.3}, {"celsius": 800, "log10_per_second": {"r²SCAN+rVV10": 10.2, "HSE06-D3(BJ)": 9.9, "rev-vdW-DF2": 10.9, "RPBE": 10.7}, "spread_in_decades": 1.0}, {"celsius": 1000, "log10_per_second": {"r²SCAN+rVV10": 10.5, "HSE06-D3(BJ)": 10.3, "rev-vdW-DF2": 11.2, "RPBE": 11.0}, "spread_in_decades": 0.9}]}]}, "notes": ["Where two minima follow each other on the path, the saddle between them wasn't located. They can differ in conformation or in bonding."], "states": {"about": "All of these are r²SCAN+rVV10's, unless a key names another method. An atom's number is its place in the cell, and a bonded neighbour is any atom within about 1.3 times the sum of the covalent radii, which at a saddle can be a mere contact. Energies count from the surface before the step, with any arriving gas far away. An imaginary wavenumber is from DFT's curvature along a direction that the optimiser's model gave, so its size is a lower limit. Bader's charges are left out where their basins were doubtful, and on a slab with covalent bonds between like atoms, where their signs can mislead. Löwdin's are on another scale, and are too positive by the electrons that their orbitals miss, as their mean shows. Atoms' moments are Hirshfeld's. A slab's gap and edges are those of the whole thin slab at its k-points, surface states and underside included, so they aren't the material's own. Those points omit Γ, so they can overstate even the slab's gap, and serve only to compare states. The dipole is the whole cell's, and is positive where its positive end is on top.", "in_order": [{"state": "the surface before the step", "is": "a minimum", "energy_eV": 0.0, "bonded_neighbours_Å": {"Ga145": "Ge14 2.55, Ge15 2.57", "Ge14": "Si30 2.40, Si26 2.40, Ga145 2.55, Ge13 2.69"}, "loewdin_charges_e": {"Ga145": 0.3, "Ge14": -0.01, "mean of all atoms": 0.04}, "moments_muB": {"cell": 1.0, "Ge16": 0.53}, "gap_eV": {"r²SCAN+rVV10": 0.71, "HSE06-D3(BJ)": 1.05}, "band_edges_from_the_vacuum_eV": {"r²SCAN+rVV10": {"highest_filled": -5.08, "lowest_empty": -4.36}, "HSE06-D3(BJ)": {"highest_filled": -5.19, "lowest_empty": -4.14}}, "dipole_e_Å": 0.06}, {"state": "the path's start", "is": "a minimum", "energy_eV": 0.0}, {"state": "intermediate 1", "is": "a minimum", "energy_eV": 0.19}, {"state": "saddle 1", "is": "a saddle", "energy_eV": 0.2, "imaginary_wavenumber_per_cm": 22, "bonded_neighbours_Å": {"Ga145": "Ge14 2.54, Ge15 2.82", "Ge14": "Si26 2.42, Si30 2.43, Ga145 2.54, Ge13 2.59"}, "loewdin_charges_e": {"Ga145": 0.25, "Ge14": -0.03, "mean of all atoms": 0.04}, "moments_muB": {"cell": 1.0, "Ge14": 0.26, "Ga145": 0.16}, "gap_eV": {"r²SCAN+rVV10": 0.41, "HSE06-D3(BJ)": 0.68}, "dipole_e_Å": 0.06}, {"state": "intermediate 2", "is": "a minimum", "energy_eV": 0.01, "other_bonds_since_the_reactants": "Ge2–Ga145 and Si30–Ga145 formed, and Ge15–Ga145 parted"}, {"state": "intermediate 3", "is": "a minimum", "energy_eV": 0.14, "other_bonds_since_the_reactants": "Ge2–Ga145 and Ge13–Ga145 formed, and Ge15–Ga145 parted"}, {"state": "saddle 2", "is": "a saddle", "energy_eV": 0.81, "imaginary_wavenumber_per_cm": 138, "bonded_neighbours_Å": {"Ga145": "Ge14 2.41, Ge13 2.60, Ge2 2.66, Si30 2.87", "Ge14": "Si26 2.40, Si30 2.44, Ga145 2.41"}, "loewdin_charges_e": {"Ga145": 0.12, "Ge14": -0.06, "mean of all atoms": 0.04}, "moments_muB": {"cell": 1.0, "Ge14": 0.34, "Ga145": 0.15}, "gap_eV": {"r²SCAN+rVV10": 0.23, "HSE06-D3(BJ)": 0.44}, "dipole_e_Å": -0.01, "other_bonds_since_the_reactants": "Ge2–Ga145, Ge13–Ga145 and Si30–Ga145 formed, and Ge13–Ge14 and Ge15–Ga145 parted"}, {"state": "intermediate 4", "is": "a minimum", "energy_eV": 0.3, "other_bonds_since_the_reactants": "Ge13–Ga145, Si26–Ga145 and Si30–Ga145 formed, and Ge13–Ge14 and Ge15–Ga145 parted"}, {"state": "saddle 3", "is": "a saddle", "energy_eV": 0.7, "imaginary_wavenumber_per_cm": 76, "bonded_neighbours_Å": {"Ga145": "Ge14 2.42, Ge13 2.47, Si26 2.47, Si30 2.80", "Ge14": "Ga145 2.42, Si30 2.44"}, "loewdin_charges_e": {"Ga145": 0.04, "Ge14": 0.16, "mean of all atoms": 0.04}, "moments_muB": {"cell": 1.0, "Ge14": 0.38, "Ga145": 0.14}, "gap_eV": {"r²SCAN+rVV10": 0.56, "HSE06-D3(BJ)": 0.84}, "dipole_e_Å": -0.07, "other_bonds_since_the_reactants": "Ge13–Ga145, Si26–Ga145 and Si30–Ga145 formed, and Ge13–Ge14, Ge14–Si26 and Ge15–Ga145 parted"}, {"state": "the path's end", "is": "a minimum", "energy_eV": 0.27, "bonded_neighbours_Å": {"Ga145": "Si26 2.42, Si30 2.56, Ge13 2.55, Ge14 2.57", "Ge14": "Ge2 2.50, Si30 2.50, Ga145 2.57"}, "loewdin_charges_e": {"Ga145": 0.0, "Ge14": 0.08, "mean of all atoms": 0.04}, "moments_muB": {"cell": 1.0, "Ge14": 0.46}, "gap_eV": {"r²SCAN+rVV10": 0.52, "HSE06-D3(BJ)": 0.85}, "dipole_e_Å": -0.04, "other_bonds_since_the_reactants": "Ge2–Ge14, Ge13–Ga145, Si26–Ga145 and Si30–Ga145 formed, and Ge13–Ge14, Ge14–Si26 and Ge15–Ga145 parted"}]}, "structures": {"about": "Positions in Å of the reacting groups and the atoms that hold them, with the vacuum along +z. The slab is periodic in its plane, so two bonded atoms may be printed a cell apart. The minima and saddles are r²SCAN+rVV10's.", "the path's start": "Ge2 3.36 15.36 15.37; Ge13 0.69 11.53 15.51; Ge14 3.32 11.53 14.90; Ge15 8.16 11.53 15.10; Si26 3.79 9.48 13.73; Si30 3.78 13.58 13.73; Ga145 5.70 11.52 15.82", "saddle 1": "Ge2 3.36 15.34 15.37; Ge13 0.54 11.53 15.46; Ge14 3.08 11.52 14.93; Ge15 8.14 11.56 15.32; Si26 3.75 9.51 13.78; Si30 3.75 13.54 13.76; Ga145 5.39 11.88 15.90", "saddle 2": "Ge2 3.20 15.22 15.25; Ge13 0.09 11.75 15.44; Ge14 4.08 11.49 15.13; Ge15 8.18 11.53 15.40; Si26 3.81 9.50 13.82; Si30 3.74 13.42 13.67; Ga145 2.35 12.84 16.12", "saddle 3": "Ge2 3.37 15.36 15.38; Ge13 0.16 11.50 15.47; Ge14 4.67 12.38 15.63; Ge15 8.17 11.56 15.39; Si26 3.76 9.52 13.85; Si30 3.78 13.60 13.71; Ga145 2.57 11.39 14.94", "the path's end": "Ge2 3.16 15.43 15.15; Ge13 0.35 11.49 15.49; Ge14 4.23 13.39 16.11; Ge15 8.20 11.55 15.41; Si26 3.74 9.62 13.84; Si30 3.82 13.60 13.65; Ga145 2.84 11.59 14.91"}, "run_times": ["relaxations with the learned potential PET-MAD and D3(BJ), 5 runs (145 atoms): 61 to 133 s each on 8 vCPUs (AMD EPYC, Intel Xeon).", "r²SCAN+rVV10 relaxation in our DFT code, with the learned potential PET-MAD choosing the steps, 11 runs (145 atoms): 208 to 629 s each on 16 vCPUs (AMD EPYC, Intel Xeon).", "r²SCAN+rVV10 single point in our DFT code, with a search for lower electronic states, 20 runs (145 atoms): 163 to 397 s each on 16 vCPUs (AMD EPYC, Intel Xeon).", "search for the step's paths with the learned potential PET-MAD and D3(BJ) (145 atoms): 5,525 s on 16 vCPUs (AMD EPYC).", "r²SCAN+rVV10 search for saddles and their ends in our DFT code, with the learned potential PET-MAD choosing the steps (145 atoms): 15,859 s on 16 vCPUs (AMD EPYC).", "rev-vdW-DF2 single point in our DFT code, with a search for lower electronic states, 2 runs (145 atoms): 101 to 200 s each on 16 vCPUs (AMD EPYC).", "RPBE single point in our DFT code, with a search for lower electronic states, 2 runs (145 atoms): 97 to 128 s each on 16 vCPUs (AMD EPYC).", "HSE06-D3(BJ) single point in our DFT code, with a search for lower electronic states (145 atoms): 23 s on one H100.", "HSE06-D3(BJ) single point in our DFT code, with a search for lower electronic states (145 atoms): 24 s on one H200.", "rev-vdW-DF2 single points on 4 structures in our DFT code, with a search for lower electronic states (145 atoms): 720 s on 16 vCPUs (AMD EPYC).", "RPBE single points on 4 structures in our DFT code, with a search for lower electronic states (145 atoms): 577 s on 16 vCPUs (AMD EPYC).", "HSE06-D3(BJ) single points on 4 structures in our DFT code, with a search for lower electronic states (145 atoms): 115 s on one H200.", "r²SCAN+rVV10 force constants by finite differences in our DFT code, 5 runs (145 atoms): 864 to 1,594 s each on 16 vCPUs (AMD EPYC, Intel Xeon)."]}